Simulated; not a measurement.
{"formula": "YGa5", "space_group": "Cmmm", "property": "electric field gradients and quadrupole couplings", "method": {"name": "r²SCAN", "program": "dft", "known_error": "In our tests on 74 crystals, 83 quadrupole couplings of various elements lay typically 10% from the measured ones, and within 25% four times in five, though small ones can be far off."}, "notes": ["The gradients are for atoms at rest. Vzz is the tensor's principal value of largest size. A coupling is the size of eQVzz/h, for the isotope's tabulated quadrupole moment Q (Stone, IAEA, INDC(NDS)-0833, 2021). A site's number counts its element's sites in the structure's order."], "caution": "Some of these results are doubtful; see the notes after them.", "structure": {"cell": {"a": 4.191, "b": 12.054, "c": 4.455}, "sites": [["Y", "2a", 0, 0, 0], ["Ga", "2c", 0.5, 0, 0.5], ["Ga", "4i", 0, 0.317, 0], ["Ga", "4j", 0, 0.1739, 0.5]], "relaxed_in": "r²SCAN", "starting_structure": "a calculated one from the Alexandria database"}, "values": {"sites": {"Y": {"Vzz_1e21_V_per_m2": 0.92, "asymmetry": 0.73}, "Ga1": {"Vzz_1e21_V_per_m2": 8.92, "asymmetry": 0.04, "Vzz_axis": "along b", "isotope": "69Ga", "quadrupole_coupling_size_MHz": 36.9, "highest_NQR_line_MHz": 18.4}, "Ga2": {"Vzz_1e21_V_per_m2": 4.04, "asymmetry": 0.06, "Vzz_axis": "along c", "isotope": "69Ga", "quadrupole_coupling_size_MHz": 16.7, "highest_NQR_line_MHz": 8.36}, "Ga3": {"Vzz_1e21_V_per_m2": -4.54, "asymmetry": 0.55, "Vzz_axis": "along b", "isotope": "69Ga", "quadrupole_coupling_size_MHz": 18.8, "highest_NQR_line_MHz": 9.85}}}, "ground_state": {"method": "r²SCAN", "program": "dft", "energy_above_hull_meV_per_atom": 128, "magnetic_order": "none"}, "notes_on_the_results": {"notes": ["By Löwdin's projections, Ga1's p orbital along the axis of Vzz holds 0.49 electrons, and the two across it 0.71 each on average; Ga2's p orbital along the axis of Vzz holds 0.58 electrons, and the two across it 0.68 each on average; Ga3's p orbital along the axis of Vzz holds 0.71 electrons, and the two across it 0.61 each on average. These counts move charge from anions to cations, so they compare only between sites with like neighbours, and to about 0.03 electron. In our tests such counts followed large changes of a gradient, but not always those of about 10%.", "At Y, a coarser mesh of k-points may change the gradient by up to a quarter, or by 0.04 × 10²¹ V/m² where it is small."]}, "run_times": {"this_property": ["r²SCAN single point with electric field gradients (6 atoms, 3,600 k-points): 9 s on 16 vCPUs (AMD EPYC).", "r²SCAN single point with electric field gradients (6 atoms, 1,728 k-points): 41 s on 4 vCPUs (Intel Xeon).", "r²SCAN single point (6 atoms, 756 k-points): 13 s on 4 vCPUs (AMD EPYC).", "Together these used 6.0 vCPU-minutes."]}}